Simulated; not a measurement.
{"material": "amorphous SiO₂/largely crystalline HfO₂ with an oxide layer of V, at 10.9×10¹⁴ cations/cm²", "family": "thinner and thicker dipole layers between amorphous silica and largely crystalline hafnia", "design": {"dopant": "V", "codopant": null, "share": 50, "cations": 12}, "added_cations_1e14_per_cm2": {"V": 10.88}, "method": "Learned potentials made this structure. NEP89 quenched the two films, and PET-MAD relaxed them, and then, with every mass set to 25 u, melted the middle of the stack at 5000 K, held it at 3200 K for 4.5 ps, cooled it to 1400 K in 9 ps and then to 100 K, and relaxed it. r²SCAN at 500 eV (PAW, Γ point, dipole correction) then relaxed it for up to 12 steps, towards 0.12 eV/Å. Atoms tagged 0 stayed where the potentials put them, and those tagged 2 moved as one body. The undoped stacks' and crystalline oxides' values were calculated beforehand in the DFT code, with the same PAW files. A threshold shift is the vacuum step of a blank, which is the same stack with a layer of HfO₂, less this stack's. Each film's order is measured by the strongest Bragg peak of its outermost 12 cations, which is 1 in a perfect crystal. With only that many atoms, even a glass has a sizeable peak by chance. They are mostly atoms that are held during the melt, so either film can be less ordered nearer the layer. A cell counts only if a chain of bonds to oxygen joins the silica to the hafnia. By our own rule, a bond is within 1.25 times the sum of two covalent radii, or 3.1 Å for Ag, Cd, Hg, Tl, Pb, Bi and Po. This test wasn't applied to the blank's cells, or to those of the check against measurements. The blank's layer has as many cations as this one. What HSE06 adds to the blank is taken from a blank with eight.", "check_against_measurements": "At this dose the method failed its check. With La, Al and Y, mean shifts from the blank were 0.37 V off, where predicting no shift gives 0.29, though the three came out in the measured order. From the stack with no layer, which wasn't the check's zero, they were 0.20 V off. The measured values were interpolated or scaled from other doses, and the other elements and quantities are unchecked at this one. No measured shift was compared for V.", "limits": "There is no silicon channel, gate metal or fixed charge, and the layer was put at the interface by hand. The potentials have no explicit long-range electrostatics. PET-MAD's energies favour large dipoles more than r²SCAN's do, so it probably exaggerates differences between layers. The slab's free faces can set its gap. The melt's height is fixed by an assumed volume for each oxide, which the added thickness mostly repeats.", "zero_of_the_shifts": "The blank only adds HfO₂ to HfO₂, which should shift nothing, yet its vacuum step lies 0.41 ± 0.05 V from that of the stack with no layer, for an unknown cause. So the zero of these shifts is unsure by about that much, and those from the blank were mostly more negative than the measured ones.", "threshold_shift_of_all_cells_V": {"mean": -0.652, "standard_error": 0.079, "cells": 111, "mean_from_the_stack_with_no_layer": -0.259}, "r2SCAN": {"vacuum_step_hafnia_less_silica_eV": -1.573, "slab_gap_eV": 2.429, "highest_filled_state_shares": {"O": 0.93, "Si": 0.01, "Hf": 0.01, "V": 0.05}, "lowest_empty_state_shares": {"O": 0.23, "Si": 0.0, "Hf": 0.02, "V": 0.74}, "threshold_shift_V": -0.473, "largest_force_left_eV_per_angstrom": 0.113, "dopants": {"V": {"effective_coordination_number": 3.91, "oxygen_bond_angstrom": 1.721, "share_of_its_oxygens_on_Si": 0.33, "share_of_its_oxygens_on_Hf": 0.44}}, "strongest_Bragg_peak_of_the_outermost": {"Hf": 1.0, "Si": 0.57}, "fewest_bonds_to_cut_to_part_the_films": 7, "Si_O_Si_bridges": 40, "oxygens_on_one_Si": 16, "O_O_bonds": 0}, "structure_from_the_learned_potentials": {"cell_angstrom": [10.5, 10.5, 32.0], "elements": "O O O O Si O O Si O O O Si O O Si O O Si O O O O O O O O O O Si O Si O Si O O Si O Si O O O O Si O Si O O Si O O Si Si Si O O Si O O O O O Si Si O Si Si O Si Si Si O O O O O O O O O O Hf Hf Hf Hf Hf O Hf O O Hf Hf O O O O O O O O Hf O O O Hf Hf O Hf O O Hf Hf O Hf O O Hf O O O O O O Hf O O Hf Hf Hf O O Hf Hf Hf O Hf O O O O O O O O O V O O O O O V V V O O O O O V O V O O V O O V V O O O V O O O O O O V V O O O O O O", "tags": "010000101011000010001100101101100111011101101010101010001111111000110110212121212221211122121222221122121221111222212111122112112111222211111221111111111111111111111111111111111111111111", "positions_angstrom": [[1.927, 1.31, 7.814], [6.15, 10.015, 16.399], [3.949, 4.829, 6.042], [0.362, 1.265, 5.693], [1.901, 1.433, 6.181], [4.692, 8.739, 5.558], [7.222, 6.423, 9.245], [2.369, 4.428, 6.172], [0.672, 1.163, 12.113], [0.579, 6.617, 7.616], [1.172, 6.877, 11.637], [4.425, 6.145, 12.63], [9.398, 4.539, 7.393], [5.057, 4.369, 8.243], [8.849, 8.543, 6.238], [2.846, 0.21, 5.666], [2.026, 9.369, 12.061], [0.757, 1.27, 8.93], [10.086, 7.746, 5.517], [2.122, 8.178, 6.037], [5.263, 0.954, 12.24], [9.572, 5.373, 11.99], [7.41, 8.107, 5.605], [7.438, 3.297, 8.619], [5.158, 10.442, 9.778], [5.612, 6.641, 6.852], [4.802, 7.818, 9.486], [1.126, 8.01, 14.092], [5.364, 5.053, 6.812], [6.785, 4.224, 10.84], [2.586, 3.869, 13.088], [6.166, 9.104, 7.676], [8.04, 3.655, 7.142], [5.12, 2.492, 10.006], [0.217, 5.168, 9.727], [8.313, 7.714, 9.276], [9.86, 1.13, 8.125], [1.687, 0.206, 11.276], [3.299, 2.42, 13.463], [0.665, 2.543, 9.898], [2.357, 2.89, 5.619], [7.22, 8.524, 10.255], [6.131, 7.25, 10.208], [6.804, 4.389, 6.331], [0.278, 2.621, 11.483], [1.598, 4.3, 7.628], [7.534, 6.257, 12.645], [5.981, 8.136, 6.369], [8.906, 10.241, 16.118], [1.528, 5.65, 5.418], [4.645, 1.129, 10.72], [9.491, 1.085, 6.538], [6.074, 3.668, 9.417], [8.904, 10.156, 6.086], [3.611, 9.394, 7.864], [0.962, 7.053, 6.099], [3.668, 4.757, 12.284], [3.394, 7.35, 12.879], [9.595, 7.444, 10.2], [0.99, 10.438, 9.838], [5.418, 6.481, 11.407], [4.554, 9.8, 16.271], [1.227, 2.7, 18.24], [8.875, 8.168, 7.812], [4.966, 9.235, 8.755], [0.256, 5.11, 8.131], [5.301, 5.953, 13.975], [10.39, 6.23, 10.91], [3.306, 9.262, 6.265], [1.894, 7.884, 12.676], [3.049, 1.049, 10.94], [8.444, 2.309, 6.318], [2.552, 6.644, 26.52], [2.52, 0.74, 22.826], [2.548, 1.394, 26.523], [8.57, 0.161, 18.728], [6.05, 9.084, 26.579], [0.29, 0.397, 20.778], [4.297, 1.434, 24.569], [4.468, 0.679, 20.494], [9.551, 5.272, 25.049], [4.3, 2.687, 26.153], [0.801, 7.936, 26.151], [9.822, 4.305, 20.934], [7.799, 7.936, 26.15], [7.64, 7.966, 17.137], [0.912, 7.029, 22.508], [9.503, 0.267, 22.995], [7.799, 1.436, 24.568], [0.8, 2.686, 26.152], [0.632, 1.474, 22.363], [2.551, 9.084, 26.582], [10.413, 8.444, 19.362], [0.802, 4.158, 24.763], [0.796, 1.435, 24.567], [2.551, 3.835, 26.58], [9.549, 6.64, 26.521], [7.797, 6.686, 24.566], [5.972, 4.195, 19.427], [0.659, 6.877, 18.617], [6.048, 6.643, 26.521], [9.55, 3.832, 26.574], [2.505, 8.161, 22.498], [2.553, 0.022, 25.054], [6.937, 3.667, 15.705], [6.05, 1.394, 26.523], [6.05, 5.273, 25.05], [5.129, 3.944, 16.487], [9.698, 5.549, 22.839], [7.96, 6.71, 22.409], [4.346, 1.442, 22.354], [7.8, 9.409, 24.763], [6.05, 0.023, 25.053], [9.551, 9.08, 26.574], [6.051, 3.834, 26.578], [7.795, 1.389, 22.483], [4.298, 6.684, 24.564], [3.383, 4.333, 18.926], [6.506, 8.312, 14.578], [4.837, 6.228, 17.9], [6.027, 5.633, 22.962], [4.3, 4.157, 24.763], [4.3, 7.935, 26.151], [9.228, 2.665, 21.998], [3.935, 3.248, 21.59], [7.801, 2.687, 26.151], [9.397, 9.541, 20.606], [5.818, 4.375, 21.398], [4.3, 9.407, 24.764], [2.542, 5.575, 22.877], [2.534, 4.524, 20.863], [4.183, 7.11, 22.483], [9.552, 0.022, 25.051], [0.804, 9.409, 24.764], [2.551, 5.272, 25.05], [7.8, 4.159, 24.762], [6.214, 8.078, 22.978], [1.102, 3.38, 21.809], [5.932, 0.138, 22.903], [9.697, 8.075, 22.124], [5.801, 2.179, 14.612], [9.55, 1.39, 26.524], [0.799, 6.683, 24.566], [1.016, 6.015, 20.717], [7.567, 8.975, 15.937], [1.815, 3.268, 16.839], [4.834, 8.605, 20.994], [2.615, 7.713, 18.82], [8.823, 3.318, 19.376], [4.097, 0.084, 14.881], [8.988, 0.965, 17.36], [3.404, 7.109, 17.455], [6.288, 9.104, 21.605], [6.228, 2.651, 22.35], [1.297, 3.678, 12.153], [2.208, 4.554, 14.489], [10.042, 4.409, 16.992], [7.514, 8.045, 20.858], [8.846, 4.536, 18.191], [9.196, 2.951, 11.606], [6.945, 6.654, 14.14], [0.059, 7.561, 16.787], [4.272, 5.777, 21.002], [3.922, 1.088, 18.895], [2.32, 1.747, 19.018], [3.871, 10.366, 17.636], [4.623, 1.381, 13.826], [4.885, 4.447, 18.16], [7.562, 5.564, 15.246], [10.409, 5.657, 14.857], [7.804, 5.086, 21.239], [10.371, 7.294, 15.127], [2.182, 6.11, 16.96], [3.931, 8.299, 16.228], [4.892, 2.223, 18.321], [7.358, 4.732, 17.464], [7.946, 2.228, 16.708], [8.838, 7.901, 14.7], [0.828, 4.086, 15.562], [8.098, 4.32, 12.061], [7.553, 10.49, 21.07], [0.896, 3.851, 19.357], [0.09, 2.932, 14.79], [7.593, 3.731, 13.516], [0.05, 1.651, 17.761], [9.436, 5.827, 19.216]]}, "structure_after_r2SCAN": {"cell_angstrom": [10.5, 10.5, 32.0], "elements": "O O O O Si O O Si O O O Si O O Si O O Si O O O O O O O O O O Si O Si O Si O O Si O Si O O O O Si O Si O O Si O O Si Si Si O O Si O O O O O Si Si O Si Si O Si Si Si O O O O O O O O O O Hf Hf Hf Hf Hf O Hf O O Hf Hf O O O O O O O O Hf O O O Hf Hf O Hf O O Hf Hf O Hf O O Hf O O O O O O Hf O O Hf Hf Hf O O Hf Hf Hf O Hf O O O O O O O O O V O O O O O V V V O O O O O V O V O O V O O V V O O O V O O O O O O V V O O O O O O", "tags": "010000101011000010001100101101100111011101101010101010001111111000110110212121212221211122121222221122121221111222212111122112112111222211111221111111111111111111111111111111111111111111", "positions_angstrom": [[1.927, 1.31, 7.814], [6.257, 10.102, 16.291], [3.949, 4.829, 6.042], [0.362, 1.265, 5.693], [1.901, 1.433, 6.181], [4.692, 8.739, 5.558], [7.245, 6.41, 9.211], [2.369, 4.428, 6.172], [0.703, 1.132, 12.113], [0.579, 6.617, 7.616], [1.191, 6.881, 11.639], [4.463, 6.095, 12.579], [9.398, 4.539, 7.393], [5.057, 4.369, 8.243], [8.849, 8.543, 6.238], [2.846, 0.21, 5.666], [2.15, 9.359, 11.945], [0.757, 1.27, 8.93], [10.086, 7.746, 5.517], [2.122, 8.178, 6.037], [5.253, 1.019, 12.26], [9.579, 5.374, 11.972], [7.41, 8.107, 5.605], [7.438, 3.297, 8.619], [5.156, 10.42, 9.81], [5.612, 6.641, 6.852], [4.816, 7.81, 9.476], [1.257, 8.143, 14.032], [5.364, 5.053, 6.812], [6.815, 4.219, 10.832], [2.564, 3.898, 13.094], [6.166, 9.104, 7.676], [8.04, 3.655, 7.142], [5.146, 2.484, 9.992], [0.234, 5.172, 9.726], [8.325, 7.705, 9.273], [9.86, 1.13, 8.125], [1.73, 0.216, 11.242], [3.241, 2.446, 13.507], [0.648, 2.532, 9.913], [2.357, 2.89, 5.619], [7.228, 8.5, 10.25], [6.148, 7.224, 10.176], [6.804, 4.389, 6.331], [0.281, 2.591, 11.503], [1.598, 4.3, 7.628], [7.561, 6.366, 12.55], [5.981, 8.136, 6.369], [8.974, 10.444, 16.082], [1.528, 5.65, 5.418], [4.658, 1.14, 10.724], [9.491, 1.085, 6.538], [6.079, 3.668, 9.41], [8.904, 10.156, 6.086], [3.611, 9.394, 7.864], [0.962, 7.053, 6.099], [3.683, 4.715, 12.267], [3.463, 7.326, 12.813], [9.608, 7.444, 10.197], [1.0, 10.436, 9.824], [5.427, 6.391, 11.328], [4.66, 9.921, 16.274], [1.237, 2.91, 18.242], [8.875, 8.168, 7.812], [4.966, 9.235, 8.755], [0.256, 5.11, 8.131], [5.362, 5.947, 13.919], [10.414, 6.239, 10.904], [3.306, 9.262, 6.265], [1.984, 7.904, 12.609], [3.057, 1.104, 10.907], [8.444, 2.309, 6.318], [2.603, 7.122, 26.479], [2.57, 1.164, 22.793], [2.599, 1.873, 26.482], [8.547, 0.41, 18.687], [6.101, 9.562, 26.538], [0.326, 0.844, 20.72], [4.348, 1.912, 24.528], [4.546, 1.086, 20.469], [9.602, 5.751, 25.008], [4.351, 3.166, 26.112], [0.852, 8.414, 26.11], [9.87, 4.703, 20.886], [7.85, 8.415, 26.109], [7.78, 8.109, 17.045], [0.964, 7.429, 22.453], [9.554, 0.71, 22.957], [7.85, 1.915, 24.527], [0.851, 3.164, 26.11], [0.682, 1.904, 22.329], [2.602, 9.563, 26.541], [10.448, 8.848, 19.328], [0.853, 4.636, 24.722], [0.847, 1.914, 24.526], [2.602, 4.314, 26.539], [9.6, 7.119, 26.48], [7.848, 7.164, 24.525], [6.0, 4.344, 19.428], [0.712, 7.292, 18.612], [6.099, 7.121, 26.48], [9.601, 4.31, 26.533], [2.545, 8.573, 22.412], [2.604, 0.501, 25.013], [6.93, 3.876, 15.668], [6.101, 1.872, 26.482], [6.101, 5.751, 25.009], [5.128, 4.215, 16.439], [9.741, 5.987, 22.795], [8.013, 7.158, 22.357], [4.396, 1.868, 22.324], [7.851, 9.888, 24.722], [6.101, 0.501, 25.012], [9.602, 9.559, 26.533], [6.102, 4.313, 26.536], [7.844, 1.831, 22.447], [4.349, 7.162, 24.523], [3.421, 4.546, 18.917], [6.616, 8.398, 14.472], [4.898, 6.429, 17.964], [6.072, 6.095, 22.914], [4.351, 4.636, 24.722], [4.351, 8.413, 26.11], [9.282, 3.1, 21.971], [3.977, 3.668, 21.603], [7.852, 3.166, 26.11], [9.444, 9.981, 20.565], [5.881, 4.798, 21.365], [4.351, 9.886, 24.723], [2.597, 6.015, 22.832], [2.588, 4.893, 20.827], [4.23, 7.528, 22.422], [9.603, 0.501, 25.01], [0.855, 9.887, 24.723], [2.602, 5.75, 25.01], [7.851, 4.637, 24.721], [6.28, 8.542, 22.948], [1.161, 3.812, 21.824], [5.987, 0.58, 22.867], [9.752, 8.497, 22.073], [5.764, 2.351, 14.614], [9.601, 1.869, 26.482], [0.85, 7.162, 24.525], [1.048, 6.37, 20.652], [7.711, 9.102, 15.835], [1.812, 3.492, 16.836], [4.884, 9.017, 20.957], [2.686, 7.996, 18.81], [8.822, 3.67, 19.376], [4.121, 0.201, 14.915], [8.993, 1.184, 17.306], [3.475, 7.305, 17.476], [6.341, 9.536, 21.559], [6.282, 3.096, 22.332], [1.275, 3.674, 12.167], [2.204, 4.67, 14.452], [10.002, 4.559, 16.923], [7.548, 8.468, 20.803], [8.858, 4.826, 18.139], [9.199, 2.923, 11.651], [6.968, 6.739, 14.05], [0.187, 7.87, 16.731], [4.323, 6.176, 20.947], [3.99, 1.314, 18.84], [2.364, 1.912, 18.906], [4.055, 10.493, 17.674], [4.624, 1.481, 13.843], [4.933, 4.636, 18.147], [7.667, 5.725, 15.188], [10.471, 5.864, 14.87], [7.847, 5.541, 21.172], [10.492, 7.511, 15.09], [2.244, 6.321, 17.003], [4.03, 8.427, 16.206], [4.896, 2.465, 18.19], [7.339, 4.95, 17.443], [7.921, 2.419, 16.671], [8.986, 8.142, 14.629], [0.82, 4.247, 15.547], [8.127, 4.324, 12.035], [7.605, 10.924, 21.043], [0.923, 4.052, 19.365], [0.089, 3.072, 14.794], [7.598, 3.833, 13.518], [0.027, 1.902, 17.749], [9.523, 6.146, 19.098]]}, "notes_on_the_results": {"note": "This is one small cell. Its step scatters from cell to cell by 0.6 to 1.2 V, depending on the layer, so only the mean of many is a prediction. A state's shares are as the DFT code divides it among the atoms, and another division would give other shares. In 27 of the 111 cells in the mean, cutting 3 bonds or fewer would part the two films. The other 84 have a mean shift of −0.61 ± 0.08 V."}, "run_times": ["melt and quench of 2 cells with the learned potential PET-MAD, 64 runs (186 atoms): 2,496 to 8,073 s each on 4 vCPUs (AMD EPYC, Intel Xeon).", "r²SCAN relaxation, 127 runs (186 atoms): 136 to 1,476 s each on 16 vCPUs (AMD EPYC, Intel Xeon).", "HSE06 single point, 4 runs (186 atoms): 783 to 1,793 s each on 16 vCPUs (AMD EPYC, Intel Xeon)."]}